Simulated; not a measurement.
{"formula": "TiNbPd4", "space_group": "Pmmm", "property": "Bader charges", "method": {"name": "r²SCAN, with Bader's analysis of the density", "program": "our DFT code", "known_error": "In our tests on over 100 crystals, our DFT code's and VASP's mean charges of an element differed by 0.01 e in the median, and by about 0.3 e at most, in perchlorates, where our DFT code's match a calculation with all the electrons."}, "notes": ["Sites are numbered by element in the order of the structure's list, and are given only where an element's atoms differ by 0.05 e or more.", "A Bader charge is not an oxidation state: in a salt it's usually smaller, and in an alloy it also counts how the atoms share the space.", "Our own script averages the atoms' charges, and gives any maximum of the density on a bond between two like atoms of a non-metal or metalloid to those atoms.", "Electrons between the atoms, as in an electride, count as an atom's unless the density has a maximum there."], "values": {"mean_charges_e": {"Ti": 1.47, "Nb": 1.29, "Pd": -0.69}, "charges_of_unlike_sites_e": {"Pd1": -0.66, "Pd2": -0.72}, "mean_basin_volumes_Å3": {"Ti": 10.0, "Nb": 13.3, "Pd": 17.2}}, "structure": {"cell": {"a": 2.902, "b": 3.744, "c": 8.482}, "sites": [["Ti", "1a", 0, 0, 0], ["Nb", "1h", 0.5, 0.5, 0.5], ["Pd", "2q", 0, 0, 0.3337], ["Pd", "2t", 0.5, 0.5, 0.1609]], "relaxed_in": "r²SCAN", "starting_structure": "a calculated one from the Alexandria database"}, "ground_state": {"method": "r²SCAN", "program": "our DFT code", "energy_above_hull_meV_per_atom": 26, "magnetic_order": "none"}, "run_times": {"this_property": ["Our DFT code, r²SCAN single point with Bader charges (6 atoms, 980 k-points): 25 s on 4 vCPUs (AMD EPYC)."]}}